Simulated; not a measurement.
{"series": "GaN with 3 X on cation sites and 1 anion vacancy, in a cell of 48 formula units, stress-free", "what_changes": "the element X", "about": "These values are gathered from the members' own records, and the series may have further members that aren't given here. A pair of members is compared in the methods that have both. The methods disagree on it if two put it in opposite orders, each by more than any stated margin, and it's otherwise too close to tell if one is within that margin. Signs are counted likewise. A percentage is null where the mean size is within the margin. Agreement between methods doesn't show that they're right.", "quantities": [{"quantity": "the rock salt phase's energy over the wurtzite phase's, in meV per formula unit", "methods_and_checks": ["DFT, from structures that the learned potential PET-MAD proposed. Each semilocal functional has its own relaxations, and any other method is a single point on those of r²SCAN+rVV10. Rock salt's cations are always quasi-random. The nearest checks against measurements follow, for r²SCAN+rVV10. The dopant's share past which rock salt is lower than wurtzite, against where it first appears in films: 33% off on 4 values (mark 25%). This missed our marks. It's 49% against 35 to 40% in AlScN, 37% against 58% in ZnMgO, and 19% against 30% in AlCrN."], "members": [{"member": "Mg", "r²SCAN+rVV10": 734.4, "r²SCAN": 788.7, "PBEsol": 706.8, "LDA": 720.6, "HSE06": 799.0}, {"member": "Ca", "note": "Its own record lists a doubt. In r²SCAN, the rock salt phase distorted past our own limit of 0.40 Å rms.", "r²SCAN+rVV10": 715.7, "PBEsol": 678.8, "LDA": 692.5, "HSE06": 776.5}, {"member": "Zn", "r²SCAN+rVV10": 800.0, "r²SCAN": 854.8, "PBEsol": 773.7, "LDA": 791.4, "HSE06": 864.0}, {"member": "Be", "r²SCAN+rVV10": 822.7, "r²SCAN": 871.4, "PBEsol": 787.5, "LDA": 805.8, "HSE06": 878.7}], "agreement": {"margin": 2.0, "all methods": {"on_each_member's_sign": {"agree": 4, "disagree": 0}, "on_each_pair's_order": {"agree": 6, "disagree": 0}}, "PBEsol against r²SCAN+rVV10": {"on_each_member's_sign": {"agree": 4, "disagree": 0}, "on_each_pair's_order": {"agree": 6, "disagree": 0}, "mean_difference": -31.5, "mean_absolute_difference_as_percent_of_the_mean_size": 4.1, "mean_absolute_difference_in_changes_between_members_as_percent_of_their_mean_size": 10.2}, "LDA against r²SCAN+rVV10": {"on_each_member's_sign": {"agree": 4, "disagree": 0}, "on_each_pair's_order": {"agree": 6, "disagree": 0}, "mean_difference": -15.6, "mean_absolute_difference_as_percent_of_the_mean_size": 2.0, "mean_absolute_difference_in_changes_between_members_as_percent_of_their_mean_size": 12.1}, "HSE06 against r²SCAN+rVV10": {"on_each_member's_sign": {"agree": 4, "disagree": 0}, "on_each_pair's_order": {"agree": 6, "disagree": 0}, "mean_difference": 61.3, "mean_absolute_difference_as_percent_of_the_mean_size": 8.0, "mean_absolute_difference_in_changes_between_members_as_percent_of_their_mean_size": 7.5}, "r²SCAN against r²SCAN+rVV10": {"on_each_member's_sign": {"agree": 3, "disagree": 0}, "on_each_pair's_order": {"agree": 3, "disagree": 0}, "mean_difference": 52.6, "mean_absolute_difference_as_percent_of_the_mean_size": 6.7, "mean_absolute_difference_in_changes_between_members_as_percent_of_their_mean_size": 6.9}}}, {"quantity": "the wurtzite phase's gap, in eV", "methods_and_checks": ["DFT, from structures that the learned potential PET-MAD proposed. Each semilocal functional has its own relaxations, and any other method is a single point on those of r²SCAN+rVV10. The gap counts a defect's level. The nearest checks against measurements follow. The HSE06 gap, against AlScN, AlBN, AlYN and ZnMgO films: 12% off on 13 values (mark 10%); the changes are 39% off; 7 of 8 go the right way. This missed our marks."], "members": [{"member": "Mg", "r²SCAN+rVV10": 1.13, "r²SCAN": 1.23, "PBEsol": 0.88, "LDA": 0.87, "HSE06": 1.86}, {"member": "Ca", "r²SCAN+rVV10": 1.27, "r²SCAN": 1.29, "PBEsol": 0.95, "LDA": 0.98, "HSE06": 2.01}, {"member": "Zn", "r²SCAN+rVV10": 1.1, "r²SCAN": 1.19, "PBEsol": 0.87, "LDA": 0.86, "HSE06": 1.86}, {"member": "Be", "r²SCAN+rVV10": 1.32, "r²SCAN": 1.42, "PBEsol": 1.1, "LDA": 1.08, "HSE06": 2.11}], "agreement": {"margin": 0.03, "all methods": {"on_each_member's_sign": {"agree": 4, "disagree": 0}, "on_each_pair's_order": {"agree": 5, "disagree": 0, "too_close_to_tell": 1}}, "r²SCAN against r²SCAN+rVV10": {"on_each_member's_sign": {"agree": 4, "disagree": 0}, "on_each_pair's_order": {"agree": 5, "disagree": 0, "too_close_to_tell": 1}, "mean_difference": 0.0775, "mean_absolute_difference_as_percent_of_the_mean_size": 6.4, "mean_absolute_difference_in_changes_between_members_as_percent_of_their_mean_size": 31.3}, "PBEsol against r²SCAN+rVV10": {"on_each_member's_sign": {"agree": 4, "disagree": 0}, "on_each_pair's_order": {"agree": 5, "disagree": 0, "too_close_to_tell": 1}, "mean_difference": -0.255, "mean_absolute_difference_as_percent_of_the_mean_size": 21.2, "mean_absolute_difference_in_changes_between_members_as_percent_of_their_mean_size": 40.0}, "LDA against r²SCAN+rVV10": {"on_each_member's_sign": {"agree": 4, "disagree": 0}, "on_each_pair's_order": {"agree": 5, "disagree": 0, "too_close_to_tell": 1}, "mean_difference": -0.258, "mean_absolute_difference_as_percent_of_the_mean_size": 21.4, "mean_absolute_difference_in_changes_between_members_as_percent_of_their_mean_size": 21.2}, "HSE06 against r²SCAN+rVV10": {"on_each_member's_sign": {"agree": 4, "disagree": 0}, "on_each_pair's_order": {"agree": 5, "disagree": 0, "too_close_to_tell": 1}, "mean_difference": 0.755, "mean_absolute_difference_as_percent_of_the_mean_size": 62.7, "mean_absolute_difference_in_changes_between_members_as_percent_of_their_mean_size": 25.0}}}, {"quantity": "the barrier to uniform reversal by the layered hexagonal structure, in meV per formula unit", "methods_and_checks": ["DFT, from structures that the learned potential PET-MAD proposed. Each semilocal functional has its own relaxations, and any other method is a single point on those of r²SCAN+rVV10. A barrier is its top over the starting state, so it leaves out the larger climb from any lower structure on the way. Barriers have no measured values. The nearest checks against measurements follow, for r²SCAN+rVV10. The steepest slope of a uniform reversal's energy against its polarisation, in stress-free cells, against alloy films' coercive fields: 4.0 times as large on 9 values (mark 50%). This missed our marks. In clamped AlScN it's 6 times. Films switch by nuclei and moving walls. That slope's relative changes, against those of coercive fields: the changes are 39% off; 12 of 14 go the right way. This met our marks."], "members": [{"member": "Mg", "r²SCAN+rVV10": 419.5, "r²SCAN": 427.5, "PBEsol": 400.7, "LDA": 416.0, "HSE06": 424.8}, {"member": "Ca", "r²SCAN+rVV10": 403.2, "r²SCAN": 411.6, "PBEsol": 382.1, "LDA": 395.2, "HSE06": 408.7}, {"member": "Zn", "r²SCAN+rVV10": 441.5, "r²SCAN": 448.4, "PBEsol": 421.2, "LDA": 438.1, "HSE06": 444.6}, {"member": "Be", "r²SCAN+rVV10": 446.6, "r²SCAN": 452.9, "PBEsol": 425.7, "LDA": 442.5, "HSE06": 450.3}], "agreement": {"margin": 2.0, "all methods": {"on_each_member's_sign": {"agree": 4, "disagree": 0}, "on_each_pair's_order": {"agree": 6, "disagree": 0}}, "r²SCAN against r²SCAN+rVV10": {"on_each_member's_sign": {"agree": 4, "disagree": 0}, "on_each_pair's_order": {"agree": 6, "disagree": 0}, "mean_difference": 7.4, "mean_absolute_difference_as_percent_of_the_mean_size": 1.7, "mean_absolute_difference_in_changes_between_members_as_percent_of_their_mean_size": 4.9}, "PBEsol against r²SCAN+rVV10": {"on_each_member's_sign": {"agree": 4, "disagree": 0}, "on_each_pair's_order": {"agree": 6, "disagree": 0}, "mean_difference": -20.3, "mean_absolute_difference_as_percent_of_the_mean_size": 4.7, "mean_absolute_difference_in_changes_between_members_as_percent_of_their_mean_size": 4.9}, "LDA against r²SCAN+rVV10": {"on_each_member's_sign": {"agree": 4, "disagree": 0}, "on_each_pair's_order": {"agree": 6, "disagree": 0}, "mean_difference": -4.75, "mean_absolute_difference_as_percent_of_the_mean_size": 1.1, "mean_absolute_difference_in_changes_between_members_as_percent_of_their_mean_size": 9.5}, "HSE06 against r²SCAN+rVV10": {"on_each_member's_sign": {"agree": 4, "disagree": 0}, "on_each_pair's_order": {"agree": 6, "disagree": 0}, "mean_difference": 4.4, "mean_absolute_difference_as_percent_of_the_mean_size": 1.0, "mean_absolute_difference_in_changes_between_members_as_percent_of_their_mean_size": 5.8}}}, {"quantity": "the barrier on the lowest free path found, in meV per formula unit", "methods_and_checks": ["DFT, from structures that the learned potential PET-MAD proposed. Each semilocal functional has its own relaxations, and any other method is a single point on those of r²SCAN+rVV10. A barrier is its top over the starting state, so it leaves out the larger climb from any lower structure on the way. On a free path the rows of atoms needn't reverse in step, so its barrier depends on the cell's size. The main method is r²SCAN+rVV10. The other methods have only the saddle that is highest in the main one. Barriers have no measured values. The nearest checks against measurements follow, for r²SCAN+rVV10. The steepest slope of a uniform reversal's energy against its polarisation, in stress-free cells, against alloy films' coercive fields: 4.0 times as large on 9 values (mark 50%). This missed our marks. In clamped AlScN it's 6 times. Films switch by nuclei and moving walls. That slope's relative changes, against those of coercive fields: the changes are 39% off; 12 of 14 go the right way. This met our marks."], "members": [{"member": "Mg", "r²SCAN+rVV10": 100.2, "r²SCAN": 94.4, "PBEsol": 94.2, "LDA": 101.4, "HSE06": 90.7}, {"member": "Ca", "r²SCAN+rVV10": 103.3, "r²SCAN": 98.0, "PBEsol": 96.9, "LDA": 103.9, "HSE06": 94.5}, {"member": "Zn", "r²SCAN+rVV10": 110.1, "r²SCAN": 103.9, "PBEsol": 103.0, "LDA": 110.6, "HSE06": 99.8}, {"member": "Be", "r²SCAN+rVV10": 112.4, "r²SCAN": 106.9, "PBEsol": 106.1, "LDA": 113.4, "HSE06": 104.0}], "agreement": {"margin": 2.0, "all methods": {"on_each_member's_sign": {"agree": 4, "disagree": 0}, "on_each_pair's_order": {"agree": 6, "disagree": 0}}, "r²SCAN against r²SCAN+rVV10": {"on_each_member's_sign": {"agree": 4, "disagree": 0}, "on_each_pair's_order": {"agree": 6, "disagree": 0}, "mean_difference": -5.7, "mean_absolute_difference_as_percent_of_the_mean_size": 5.4, "mean_absolute_difference_in_changes_between_members_as_percent_of_their_mean_size": 6.9}, "PBEsol against r²SCAN+rVV10": {"on_each_member's_sign": {"agree": 4, "disagree": 0}, "on_each_pair's_order": {"agree": 6, "disagree": 0}, "mean_difference": -6.45, "mean_absolute_difference_as_percent_of_the_mean_size": 6.1, "mean_absolute_difference_in_changes_between_members_as_percent_of_their_mean_size": 7.8}, "LDA against r²SCAN+rVV10": {"on_each_member's_sign": {"agree": 4, "disagree": 0}, "on_each_pair's_order": {"agree": 6, "disagree": 0}, "mean_difference": 0.825, "mean_absolute_difference_as_percent_of_the_mean_size": 0.8, "mean_absolute_difference_in_changes_between_members_as_percent_of_their_mean_size": 5.8}, "HSE06 against r²SCAN+rVV10": {"on_each_member's_sign": {"agree": 4, "disagree": 0}, "on_each_pair's_order": {"agree": 6, "disagree": 0}, "mean_difference": -9.25, "mean_absolute_difference_as_percent_of_the_mean_size": 8.7, "mean_absolute_difference_in_changes_between_members_as_percent_of_their_mean_size": 14.7}}}, {"quantity": "the polarisation that reverses by the layered hexagonal structure, in μC/cm²", "methods_and_checks": ["DFT, from structures that the learned potential PET-MAD proposed. Each semilocal functional has its own relaxations, and any other method is a single point on those of r²SCAN+rVV10. The nearest checks against measurements follow, for r²SCAN+rVV10. The polarisation, against the remanent one of AlScN, AlBN, AlYN, AlGdN, GaScN and ZnMgO films: 7% off on 15 values (mark 10%); the changes are 37% off; 6 of 6 go the right way. This met our marks."], "members": [{"member": "Mg", "r²SCAN+rVV10": 129.8, "r²SCAN": 129.2, "PBEsol": 129.5, "LDA": 132.2}, {"member": "Ca", "r²SCAN+rVV10": 125.9, "r²SCAN": 125.3, "PBEsol": 125.7, "LDA": 128.3}, {"member": "Zn", "r²SCAN+rVV10": 130.8, "r²SCAN": 130.1, "PBEsol": 130.4, "LDA": 133.2}, {"member": "Be", "r²SCAN+rVV10": 133.2, "r²SCAN": 132.5, "PBEsol": 132.8, "LDA": 135.6}], "agreement": {"margin": 0.3, "all methods": {"on_each_member's_sign": {"agree": 4, "disagree": 0}, "on_each_pair's_order": {"agree": 6, "disagree": 0}}, "r²SCAN against r²SCAN+rVV10": {"on_each_member's_sign": {"agree": 4, "disagree": 0}, "on_each_pair's_order": {"agree": 6, "disagree": 0}, "mean_difference": -0.65, "mean_absolute_difference_as_percent_of_the_mean_size": 0.5, "mean_absolute_difference_in_changes_between_members_as_percent_of_their_mean_size": 1.7}, "PBEsol against r²SCAN+rVV10": {"on_each_member's_sign": {"agree": 4, "disagree": 0}, "on_each_pair's_order": {"agree": 6, "disagree": 0}, "mean_difference": -0.325, "mean_absolute_difference_as_percent_of_the_mean_size": 0.3, "mean_absolute_difference_in_changes_between_members_as_percent_of_their_mean_size": 3.1}, "LDA against r²SCAN+rVV10": {"on_each_member's_sign": {"agree": 4, "disagree": 0}, "on_each_pair's_order": {"agree": 6, "disagree": 0}, "mean_difference": 2.4, "mean_absolute_difference_as_percent_of_the_mean_size": 1.8, "mean_absolute_difference_in_changes_between_members_as_percent_of_their_mean_size": 0.0}}}]}